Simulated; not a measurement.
{"formula": "MgIr", "space_group": "C2/m", "property": "Mössbauer parameters", "of": {"nucleus": "193Ir"}, "method": {"name": "r²SCAN", "program": "dft", "known_error": "These runs use's own PAW data, which differ from the ground state's."}, "notes": ["Spin–orbit coupling is left out, which can move the gradients at and beside Ir. In our tests it moved some heavy elements' by next to nothing, and Bi's in Bi₂Se₃ by over half.", "Where the asymmetry is near 1, the signs and Vzz's axis say little."], "caution": "The crystal's structure or ground state is in some doubt; see the notes after the results.", "values": {"sites": {"Ir": {"isomer_shift_mm_per_s": 0.5, "quadrupole_splitting_mm_per_s": 1.9, "Vzz_1e21_V_per_m2": 11.1, "asymmetry": 0.85, "Vzz_axis": "at 87° to its shortest bond (to Ir)"}}}, "structure": {"cell": {"a": 9.943, "b": 2.849, "c": 4.683, "beta": 112.2}, "sites": [["Mg", "4i", 0.1077, 0, 0.3008], ["Ir", "4i", 0.3574, 0, 0.1894]], "relaxed_in": "r²SCAN", "starting_structure": "a calculated one from the Alexandria database"}, "ground_state": {"method": "r²SCAN", "program": "dft", "energy_above_hull_meV_per_atom": 7, "magnetic_order": "none"}, "notes_on_the_results": {"notes": ["The parameters are for atoms at rest. Velocities are for the γ ray of 73 keV. The splitting has the sign of eQVzz, for the ground level's tabulated quadrupole moment Q of +751 mb (Stone, IAEA, INDC(NDS)-0833, 2021).", "By Löwdin's projections in the DFT code, Ir's d orbitals hold 8.40 electrons, and dxy + dx²−y² − (dxz + dyz)/2 − dz² is −0.51, with z along the axis of Vzz. These counts move charge from anions to cations, so they compare only between sites with like neighbours, and to about 0.03 electron. A positive imbalance makes Vzz more positive, but uneven p orbitals, which aren't counted, often outweigh it.", "The isomer shift is against Ir metal, from the density at the nucleus by a straight line that is fitted to the measured shifts of 7 sites. So few sites make the known error itself unsure, and five of them are complex ions, which we calculated in salts of our own choice.", "The remaining notes are on the crystal's structure and ground state.", "The crystal lies 7 meV per atom above another structure of this formula, one from the Materials Project in space group Cmce."]}, "run_times": {"this_property": ["r²SCAN single point with electric field gradients (4 atoms, 17,280 k-points): 45 s on 16 vCPUs (Intel Xeon).", "r²SCAN single point with electric field gradients on a coarser k-mesh as a check (4 atoms, 7,290 k-points): 1.8 min on 4 vCPUs (Intel Xeon).", "r²SCAN single point (4 atoms, 3,456 k-points): 12 s on 16 vCPUs (AMD EPYC).", "Together these used 22 vCPU-minutes."]}}